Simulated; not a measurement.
{"formula": "SmRhZn", "space_group": "Pnma", "property": "optical response and colour of a metal", "method": {"name": "r²SCAN", "program": "our DFT code", "known_error": "In our tests on 21 metals, its reflectance near 633 nm missed the measured one by 4 percentage points in the median, but by 19 to 28 in copper, TiN and AuAl₂, and in an earlier test by 38 in VN."}, "notes": ["The spectrum is that of independent particles, without local fields or spin–orbit coupling. The free electrons' damping isn't calculated, but taken as 0.1 eV. The transitions between bands are smeared by 0.1 eV, and their lifetimes, which would smooth peaks and dips, are left out.", "A reflectance is a flat surface's at normal incidence, and the colour is that of its mirror reflection in daylight. They and ε are means over polarisations. The film is free-standing and has that mean ε, and the sunlight is AM1.5G. The sphere is far smaller than the wavelength, and a value for a range is a mean over photon energy. The dip is the lowest clear local minimum from 390 to 750 nm, and its place is only rough.", "The 4f electrons of Sm are held in the core, so every transition from or to them is missing.", "The lowest plasmon is taken as the first energy at which ε₁ rises through zero with an ε₂ under 2, or under 5 if that zero is sharp. The strongest peak of energy loss can lie far higher. Over 8 eV ε₁ often grazes zero, so the plasmon can be many eV wide, and another zero could have counted. Its energy hasn't been tested against measurement.", "The remaining notes are on the crystal's structure and ground state.", "Sm is calculated as trivalent, with its 4f electrons held in the core, so their moment and levels are left out. Its PAW file is pslibrary's, regenerated with an added f projector that was set by agreement with VASP."], "structure": {"cell": {"a": 7.015, "b": 4.064, "c": 8.121}, "sites": [["Sm", "4c", 0.0373, 0.25, 0.1868], ["Rh", "4c", 0.2594, 0.25, 0.8803], ["Zn", "4c", 0.1373, 0.25, 0.5638]], "relaxed_in": "r²SCAN", "starting_structure": "a calculated one from the Materials Project"}, "values": {"unscreened_plasma_energy_of_free_electrons_eV": 3.89, "least_unscreened_plasma_energy_over_polarisations_eV": 3.0, "polarisation_of_plasmon_and_onset": "along b", "lowest_plasmon_eV": 13.1, "interband_onset_eV": null, "reflectance_percent": {"450 nm": 56, "550 nm": 56, "633 nm": 55, "650 nm": 55}, "permittivity_at_633_nm": {"ε1": 0.84, "ε2": 23}, "dip_in_reflectance": {"wavelength_nm": 630, "reflectance_percent": 55}, "interband_ε2": {"0.5 eV": 69, "0.75 eV": 46, "1 eV": 35, "1.25 eV": 27, "1.5 eV": 24, "2 eV": 23, "3 eV": 16, "5 eV": 5.4}, "colour_CIELAB": {"L*": 79, "a*": -1, "b*": 0, "C*": 1}, "sunlight_absorbed_by_an_opaque_piece_percent": 40, "daylight_through_a_10_nm_film_percent": 20, "width_of_hyperbolic_range_eV": 0.0, "absorption_of_a_small_sphere_in_water_um2_per_um3": {"400 to 700 nm": 13, "700 to 1350 nm": 5.4}, "mean_interband_ε2_from_800_to_2500_nm": 37}, "ground_state": {"method": "r²SCAN", "program": "our DFT code", "energy_above_hull_meV_per_atom": 0, "magnetic_order_without_4f_moments": "none"}, "notes_on_the_results": {"notes": ["The free electrons' plasma energy is 3.89 eV (3.9 along a, 4.6 along b and 3.0 along c). The plasmon is given for light polarised along b, where the crystal conducts best. That polarisation's ε₁ first rises through zero at 1.41 eV, but with an ε₂ of 24 that is too damped to count as a plasmon. The lowest zero that is sharp, or has little loss, is the plasmon at 13.10 eV.", "For light polarised along b, the ε₂ of the transitions between bands is already over 1 at 0.3 eV, the lowest energy that is looked at, so no onset is given. A clear window, in which it stays under 1 just above the plasmon, is looked for only where the plasmon lies under 5 eV.", "At 633 nm, by axis, ε is −0.51 + 26i along a, 0.89 + 28i along b and 2.1 + 16i along c. Depending on the polarisation, it reflects 58% along a, 58% along b and 47% along c, a contrast of 11 points.", "The absorption of a small sphere of it in water has no strong, clear peak between 0.5 and 5 eV, but rises to 96 μm² per μm³ by 5 eV. The sphere's plasmon needs ε₁ near −3.5 and a small ε₂.", "From 1.91 eV to 2.59 eV, ε₁ is negative for one polarisation and positive for another, and that is the widest of several such stretches. But to count as hyperbolic it has to be larger in size than ε₂ in both, and no such range is 0.05 eV wide. Within that stretch it comes nearest at 2.40 eV, where ε is −4.3 + 21i along a, −5.5 + 22i along b and 5.0 + 20i along c."]}, "run_times": {"this_property": ["Our DFT code, r²SCAN single point with independent-particle optics (12 atoms, 270 k-points, 107 empty bands): 42 min on 4 vCPUs (AMD EPYC)."]}}